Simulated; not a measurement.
{"formula": "Tl2ZrI4Cl2", "space_group": "C2/m", "property": "refractive index and optical absorption", "method": {"name": "r²SCAN+rVV10 by independent particles, moved to HSE06's gap, without excitons, local fields, phonons or spin–orbit coupling", "program": "dft", "known_error": "In our tests on 54 crystals with direct gaps over 1.2 eV, it missed the refractive index measured below the gap by 3% on average, while Abbe numbers were about a quarter too high, and absorption near the edge was often only half the measured."}, "notes": ["Local fields would lower the index and the absorption most for light polarised perpendicular to its layers. In our tests on four layered semiconductors, that index less the one within the layers was 0.2 to 0.6 too high, so a large birefringence may be half the real one, and a small one many times too small or of the wrong sign. If p, d or f levels of Tl and I form a band edge, spin–orbit coupling mixes them, which can brighten a weak or forbidden transition, though not one that parity forbids, and can shrink the spread between polarisations.", "The onsets share the error of HSE06's gap. In our tests on 150 semiconductors to which it gave 1 to 4 eV, HSE06 missed the measured gap by 0.3 eV on average, and was up to about 1 eV too narrow in ionic ones.", "In our tests on five halides of Tl or Pb, HSE06's gap with the coupling was 0.4 to 1.0 eV narrower than the measured one.", "The remaining notes are on the crystal's structure and ground state.", "The gap of a halide in r²SCAN+rVV10 is typically 25 to 35% too narrow, by our tests."], "caution": "Some of these results are doubtful; see the notes after them.", "structure": {"cell": {"a": 12.592, "b": 8.098, "c": 8.09, "beta": 130.46}, "sites": [["Tl", "4i", 0.2514, 0, 0.7941], ["Zr", "2a", 0, 0, 0], ["I", "8j", 0.0309, 0.2503, 0.2804], ["Cl", "4i", 0.25, 0, 0.2036]], "relaxed_in": "r²SCAN+rVV10", "starting_structure": "a calculated one from the Alexandria database"}, "values": {"refractive_index_at_long_wavelengths": 2.32, "electronic_permittivity": 5.38, "refractive_index_at_589_nm": 2.5, "refractive_index_at_589_nm_by_polarisation": {"at 29° from a": 2.4, "along b": 2.54, "at 11° from c": 2.56}, "birefringence_at_long_wavelengths": 0.095, "birefringence_at_589_nm": 0.155, "abbe_number": null, "onset_of_direct_absorption_at_1_per_μm_eV": 2.86, "onset_above_band_gap_eV": 0.33, "onset_of_direct_absorption_at_10_per_μm_eV": 3.07, "direct_absorption_at_589_nm_per_μm": 0, "efficiency_of_an_ideal_solar_cell_0.5_μm_thick_by_direct_absorption_percent": 7.0}, "ground_state": {"method": "r²SCAN+rVV10", "program": "dft", "energy_above_hull_meV_per_atom": 10, "magnetic_order": "none"}, "notes_on_the_results": {"notes": ["Every transition is moved up by 0.56 eV, which makes the least direct gap 2.53 eV, as in HSE06. That is also its band gap.", "The transition across r²SCAN+rVV10's least direct gap, at Γ, is forbidden or nearly so: its Kane energy 2|p|²/m is under 0.01 eV. The first transition at that point whose mean Kane energy is 1 eV or more lies 0.98 eV higher.", "Direct absorption that is under 1 per μm, but can still matter in a thick piece, begins at the least direct gap of 2.53 eV.", "Some polarisation reaches 1 per μm at 2.76 eV, and at 3.17 eV all of them do, a spread of 0.40 eV. The first polarisation lies along b and the last at 30° from a, 90° apart.", "Up to 10 eV, the mean ε₂, smoothed by 0.1 eV, has peaks of 4.3 at 3.7 eV and 8.6 at 5.5 eV.", "The mean index rises by 0.1965 from 656 to 486 nm, for an Abbe number of 7.6, which doesn't count, since the crystal absorbs at or near those wavelengths.", "Sunlight (AM1.5G) offers 5.9 mA/cm² above the band gap of 2.53 eV, of which a film 500 nm thick on a mirror, with no reflection at its front, absorbs 3.5. With only the radiative loss of a perfect absorber with that gap, a film's efficiency would be 7.0%.", "Spin–orbit coupling, which is left out, narrows the least direct gap by 0.10 eV, and may move the onsets by as much.", "The remaining notes are on the crystal's structure and ground state.", "The crystal's relaxation moved far from the starting structure."]}, "run_times": {"this_property": ["HSE06 single point with band energies (9 atoms, 3×3×3 k-mesh, bands at 5 k-points): 26 s on 16 vCPUs (Intel Xeon).", "r²SCAN+rVV10 single point with independent-particle optics (9 atoms, 60 k-points, 119 bands, k·p interpolation between the k-points): 83 s on 4 vCPUs (Intel Xeon).", "r²SCAN+rVV10 single point with independent-particle optics (9 atoms, 60 k-points, 1 k-point for the optics, 24 empty bands): 38 s on 4 vCPUs (Intel Xeon).", "Together these used 15 vCPU-minutes."]}}